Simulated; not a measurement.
{"material": "amorphous Al₇₀Hf₂₂Si₈ oxynitride with 34% N", "family": "amorphous high-κ oxides", "design": {"base": "Al", "second": "Hf", "second_percent": 22, "third": "Si", "third_percent": 8, "fourth": null, "fourth_percent": 0, "nitrogen": 34}, "nominal_atomic_percent": {"Al": 29.04, "Hf": 9.13, "N": 19.89, "O": 38.62, "Si": 3.32}, "method": "One cell of this glass, which learned potentials quenched from the melt and DFT then relaxed. One cell's values scatter about the glass's. Springs kept the hot anions from pairing. So fast a quench leaves more disorder than a real glass has, and the composition may really crystallise or unmix. VASP then calculated the cells in r²SCAN+rVV10 at one k-point, without spin. A cell counts as relaxed if no force is over 0.15 eV/Å. A learned potential proposes how the ions follow a strain or a field, and directions in which it slides are pinned. That can leave one cell's modulus a fifth too high. The moduli are Voigt's averages, an upper bound. Neighbours are counted within 1.32 times the cation's usual distance to its three nearest anions, and their means are over the cations. The mean bond length averages each kind of bond's median. The formation energy is from the elements' crystals and molecules, whose runs had their own cutoff and k-meshes, with no correction. The electrons' responses are plain r²SCAN's. The spectrum is of independent electrons on a finer mesh, with the empty bands raised by HSE06's shift. Tauc's line is fitted where α is 30,000 to 200,000 per cm, and no gap is given where it ends well below the cells' lowest transitions. The index is at 633 nm, from ε∞ in a finite field, with that spectrum's dispersion.", "check_against_measurements": {"summary": "Against measurements on dense films and bulk glasses of oxides and oxynitrides, this method's mean error, and its root-mean-square error in a change, were: density 1% low and 5% (45 cases); Young's modulus 18% low and 21% (29 cases); index 1% high and 3% (34 cases); dielectric constant κ 3% low and 37% (76 cases); Tauc gap 13% low and 23% (31 cases, and 1 with no value). Over amorphous materials of all sorts, they were 1% high and 2% for 50 bond lengths, and 1% high and 13% for 53 coordination numbers. No formation energy or thermal conductivity was compared.", "properties": {"density": {"bar": "met", "least_change_taken_as_resolved": "12%"}, "Young's modulus": {"bar": "missed, with an error in a change of 21% (23% among films), against a bar of 11% and 64% for predicting no change", "least_change_taken_as_resolved": "26%"}, "refractive index": {"bar": "missed, with an error in a change of 4.1% among films, against a bar of 3.5% and 19% for predicting no change", "least_change_taken_as_resolved": "7%"}, "dielectric constant κ": {"bar": "missed, with an error in a change of 37% (45% among films), against a bar of 15% and 90% for predicting no change", "least_change_taken_as_resolved": "57%"}, "Tauc gap": {"bar": "missed, with an error in a change of 23%, against a bar of 9% and 39% for predicting no change", "least_change_taken_as_resolved": "26%"}, "mean bond length": {"bar": "missed, with an error in a change of 2.7% among films, against a bar of 2% and 22% for predicting no change", "least_change_taken_as_resolved": "4%"}, "mean coordination number": {"bar": "missed, with an error in a change of 13% (15% among films), against a bar of 10% and 69% for predicting no change", "least_change_taken_as_resolved": "17%"}}}, "atoms_in_the_cell": {"Al": 30, "Hf": 9, "N": 20, "O": 39, "Si": 3}, "density_g_per_cm3": 4.909, "youngs_modulus_gpa": 153.359, "mean_coordination": 4.667, "mean_bond_length_angstrom": 1.907, "formation_energy_ev_per_atom": -2.603, "static_dielectric_constant": 11.847, "refractive_index": 1.96, "tauc_gap_ev": 3.995, "bulk_modulus_gpa": 125.505, "shear_modulus_gpa": 59.151, "electronic_dielectric_constant": 3.722, "hse06_gap_between_levels_at_gamma_ev": 4.022, "failures": [], "structure_from_the_learned_potential": {"cubic_cell_side_angstrom": 10.49, "positions_angstrom": {"Al": [[2.354, 8.913, 2.171], [9.602, 9.938, 6.8], [10.266, 9.117, 0.562], [7.983, 10.463, 9.513], [7.879, 7.241, 4.107], [2.744, 8.894, 9.926], [6.213, 3.509, 5.256], [0.113, 3.487, 0.586], [1.952, 6.074, 0.47], [0.674, 7.385, 7.824], [5.738, 8.374, 0.452], [10.207, 4.927, 9.024], [4.851, 8.97, 8.019], [8.566, 5.56, 7.087], [6.561, 5.569, 1.651], [8.562, 1.113, 1.518], [2.979, 1.316, 1.466], [8.593, 4.719, 4.125], [6.1, 1.714, 7.81], [0.74, 4.742, 6.129], [5.897, 0.184, 2.612], [9.449, 6.232, 1.362], [3.972, 1.163, 4.262], [5.873, 5.403, 9.386], [6.542, 9.762, 5.828], [8.498, 1.53, 4.576], [4.92, 8.111, 3.495], [1.205, 5.103, 3.213], [3.608, 0.923, 7.585], [3.128, 6.441, 7.854]], "Hf": [[7.889, 7.643, 8.942], [6.033, 6.718, 6.37], [3.141, 3.592, 9.282], [5.703, 2.665, 1.143], [0.7, 1.006, 9.352], [0.429, 1.84, 2.925], [1.232, 1.688, 6.013], [2.234, 9.22, 5.511], [8.814, 2.349, 7.686]], "N": [[6.57, 8.416, 7.432], [9.813, 4.192, 7.254], [3.17, 8.646, 3.777], [9.627, 6.612, 8.286], [8.105, 5.94, 2.644], [7.44, 1.551, 8.96], [8.145, 0.28, 5.921], [6.833, 1.068, 1.372], [7.033, 5.831, 8.08], [4.173, 5.238, 8.718], [1.374, 4.622, 9.846], [0.681, 10.28, 4.72], [3.01, 0.595, 5.844], [9.147, 0.475, 3.109], [2.993, 5.029, 3.781], [7.861, 5.893, 5.427], [2.175, 3.588, 5.97], [10.377, 1.014, 7.415], [6.309, 8.087, 4.699], [7.652, 3.135, 4.183]], "O": [[9.279, 7.714, 0.421], [5.601, 0.201, 4.387], [9.345, 0.14, 0.226], [0.998, 9.534, 9.874], [0.692, 6.2, 1.898], [4.022, 7.675, 6.905], [5.362, 0.162, 7.166], [10.456, 5.091, 4.501], [1.622, 6.162, 6.821], [9.269, 8.288, 3.99], [8.932, 9.392, 8.401], [3.021, 10.108, 1.002], [1.311, 1.716, 0.751], [5.077, 6.562, 2.556], [7.037, 9.181, 10.153], [2.166, 1.913, 8.312], [9.436, 2.581, 1.614], [10.233, 2.356, 4.753], [5.409, 4.224, 2.5], [9.433, 4.911, 0.187], [3.229, 9.89, 8.386], [3.874, 2.454, 0.324], [5.559, 9.03, 2.07], [4.547, 2.777, 4.822], [2.379, 1.455, 3.239], [6.883, 2.908, 6.775], [2.068, 7.374, 8.957], [4.518, 8.388, 9.715], [3.353, 5.174, 1.096], [10.005, 2.658, 9.474], [4.558, 1.364, 2.469], [0.528, 9.278, 2.212], [0.551, 8.753, 6.774], [4.529, 2.339, 8.179], [6.411, 4.303, 0.203], [6.414, 6.727, 0.187], [4.951, 4.926, 5.674], [0.946, 3.691, 2.258], [2.449, 7.733, 0.875]], "Si": [[4.083, 5.237, 2.521], [10.062, 9.626, 3.623], [3.55, 4.116, 5.133]]}}, "structure_relaxed_by_dft": {"cubic_cell_side_angstrom": 10.481, "positions_angstrom": {"Al": [[2.353, 8.899, 2.166], [9.581, 9.929, 6.817], [10.251, 9.11, 0.56], [7.968, 10.451, 9.52], [7.878, 7.232, 4.101], [2.745, 8.894, 9.923], [6.207, 3.505, 5.245], [0.107, 3.483, 0.585], [1.956, 6.066, 0.456], [0.664, 7.392, 7.818], [5.725, 8.366, 0.456], [10.192, 4.91, 9.013], [4.839, 8.986, 8.007], [8.563, 5.554, 7.079], [6.554, 5.555, 1.645], [8.555, 1.101, 1.521], [2.988, 1.322, 1.474], [8.59, 4.717, 4.123], [6.091, 1.725, 7.811], [0.738, 4.743, 6.12], [5.895, 0.17, 2.628], [9.438, 6.227, 1.359], [3.976, 1.167, 4.265], [5.86, 5.401, 9.372], [6.545, 9.745, 5.834], [8.493, 1.531, 4.568], [4.917, 8.081, 3.491], [1.202, 5.105, 3.202], [3.602, 0.941, 7.593], [3.117, 6.456, 7.829]], "Hf": [[7.876, 7.626, 8.95], [6.033, 6.709, 6.363], [3.143, 3.602, 9.287], [5.71, 2.637, 1.125], [0.703, 1.007, 9.353], [0.433, 1.827, 2.91], [1.228, 1.68, 5.998], [2.245, 9.205, 5.512], [8.805, 2.346, 7.671]], "N": [[6.549, 8.416, 7.417], [9.806, 4.183, 7.241], [3.163, 8.62, 3.779], [9.614, 6.603, 8.279], [8.098, 5.93, 2.642], [7.432, 1.56, 8.968], [8.146, 0.289, 5.927], [6.828, 1.03, 1.367], [7.031, 5.825, 8.071], [4.161, 5.25, 8.69], [1.366, 4.619, 9.835], [0.711, 10.286, 4.694], [3.022, 0.594, 5.846], [9.14, 0.463, 3.114], [2.991, 5.028, 3.769], [7.866, 5.9, 5.425], [2.173, 3.588, 5.963], [10.375, 1.005, 7.416], [6.31, 8.075, 4.692], [7.65, 3.136, 4.184]], "O": [[9.257, 7.712, 0.422], [5.597, 0.197, 4.401], [9.344, 0.142, 0.224], [0.994, 9.522, 9.866], [0.691, 6.195, 1.88], [3.993, 7.71, 6.878], [5.352, 0.175, 7.184], [10.451, 5.088, 4.494], [1.609, 6.167, 6.812], [9.277, 8.272, 3.999], [8.909, 9.377, 8.403], [3.022, 10.101, 1.003], [1.319, 1.718, 0.755], [5.076, 6.538, 2.534], [7.029, 9.168, 10.159], [2.162, 1.93, 8.315], [9.428, 2.566, 1.607], [10.226, 2.344, 4.75], [5.407, 4.193, 2.493], [9.418, 4.91, 0.182], [3.217, 9.906, 8.403], [3.872, 2.445, 0.329], [5.546, 9.013, 2.077], [4.543, 2.781, 4.822], [2.392, 1.485, 3.246], [6.87, 2.909, 6.771], [2.065, 7.383, 8.943], [4.517, 8.388, 9.701], [3.351, 5.14, 1.076], [9.996, 2.66, 9.459], [4.569, 1.359, 2.469], [0.53, 9.27, 2.204], [0.536, 8.751, 6.753], [4.527, 2.356, 8.187], [6.387, 4.295, 0.196], [6.412, 6.722, 0.18], [4.955, 4.937, 5.649], [0.93, 3.689, 2.262], [2.466, 7.717, 0.873]], "Si": [[4.082, 5.208, 2.506], [10.067, 9.614, 3.628], [3.542, 4.117, 5.126]]}}, "run_times": ["melt and quench on the learned potential PET-MAD-S 1.6 (with VASP's single points, to correct its pressure), 6 runs (99 to 101 atoms): 6,089 to 6,901 s each on 4 vCPUs (AMD EPYC, Intel Xeon).", "r²SCAN+rVV10 relaxation in VASP, 6 runs (99 to 101 atoms): 193 to 467 s each on 16 vCPUs (AMD EPYC, Intel Xeon).", "r²SCAN response to a field in VASP, 4 runs (99 to 101 atoms): 816 to 1,156 s each on 16 vCPUs (AMD EPYC).", "r²SCAN+rVV10 force constants in VASP, 4 runs (99 to 101 atoms): 428 to 696 s each on 16 vCPUs (AMD EPYC).", "r²SCAN+rVV10 elastic constants in VASP, 6 runs (99 to 101 atoms): 521 to 914 s each on 16 vCPUs (AMD EPYC, Intel Xeon).", "HSE06 levels in VASP, 4 runs (99 to 101 atoms): 102 to 170 s each on 16 vCPUs (AMD EPYC, Intel Xeon).", "r²SCAN optical spectrum in VASP, 4 runs (99 to 101 atoms): 558 to 768 s each on 16 vCPUs (AMD EPYC)."]}